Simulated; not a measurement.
{"property": "XPS core-level shifts at a defect", "host": "silicon", "formula": "Si", "space_group": "Fd-3m", "defect": "Al on a site of Si next to an interstitial F", "symbol": "Al_Si–F_i(0)", "charge": 0, "series": ["Core-level shifts of Al in silicon", "Core-level shifts of F in silicon", "Core-level shifts of the host's atoms around a guest on a site of Si next to an interstitial F in silicon"], "method": "Every value is calculated by DFT, and not measured, in the plane-wave PAW program VASP 6.6.1. The cell has 216 sites, on a lattice from r²SCAN in our DFT code, with one mean-value k-point, a cutoff of 410 eV and the PAW files Al_GW, F and Si_GW. The start is the lowest state of this charge in an earlier search of many sites, shapes and spins, in r²SCAN and HSE06. Its relaxation is in the meta-GGA r²SCAN, as a closed shell. That state's bonds, charges and core levels are used to choose at most three atoms, within 5.5 Å of the defect. On that structure, r²SCAN, the screened hybrid HSE06 and the GGA PBEsol give each one's binding energy as the difference of two total energies (ΔSCF), without and with a whole core hole. Its electron leaves the cell, the valence electrons relax, and the atoms and the other core electrons are held. The hole has no spin, and there is no spin–orbit coupling. Such an energy holds a constant of the PAW file, so only its shift is given, from a reference in the same supercell. Our own code aligns each cell with the perfect one by its far atoms' core levels, and takes out the potential of a charged defect's images, as Kumagai and Oba's point charges (Phys. Rev. B 89, 195205) in the crystal's calculated static permittivity. The warm-ups start from neutral atoms' density, which in a charged cell draws a harmless warning from VASP's mixer (BRMIX).", "definitions": "A positive shift is to a higher binding energy. It's that between two peaks of one sample, with one Fermi level, in the limit of few defects. A defect that moves the Fermi level also moves all the peaks together, which isn't counted. A charged defect's own potential is counted, with no screening by free carriers or by a nearby defect of the other sign. The initial-state part is from the Kohn–Sham core level in the ground state, and the screening part is the rest, which is negative where the electrons screen the hole better than at the reference. The final state is the one that an SCF with a closed shell reached, and there are no satellites, widths or intensities. Few atoms lie beside a dilute defect, so a shift doesn't show that its peak could be seen. A small v is a vacancy.", "lab_check": "This method missed its lab check, whose mark was a mean miss of 25%. On 36 shifts of a host's atom with one or two known bonds changed, r²SCAN's mean miss was 0.63 eV, or 56% of the measured shifts' mean size (59% in HSE06 and 52% in PBEsol). Of the 34 that were measured at 0.3 eV or more, it gave 33 the right sign and 1 almost no shift, but it gave the smaller shift of Si–H in silicon the wrong sign. All are lines of O, C, Si, Ge or As, so no metal's line was checked, and none was measured at a lone defect in a bulk crystal. They are of the same bond at a surface, at an interface or in a film, where its strain, screening and charge differ. Our shift was too large in 13 of the 14 where our defect was charged (mostly O–H), and too small in 15 of the 22 where it was neutral. On 6 shifts between two forms of a guest, mostly in heavily doped or implanted samples, r²SCAN's mean miss was 2.55 eV (89%), with every sign right. Most of that miss is from two shifts in SiO₂ between forms of opposite charge, which it made about 2.5 times too large.", "known_error": "In our tests in r²SCAN, a cell about twice as large moved 35 shifts at 16 charged defects by a mean 0.02 eV (1.5% of their mean size) and at most 0.08, and 12 shifts at 6 neutral ones by a mean 0.04 eV (6%) and at most 0.15, at a deep defect in silicon. A cutoff of 600 eV with harder PAW files for the light elements moved 20 shifts by a mean 0.01 eV (0.7%). Like atoms' core levels in the perfect cells differ by up to 0.04 eV, and mostly by under 0.01, so a shift of under 0.1 eV means little. Searching 61 defects again, with three times the random moves, found a lower state at 7 of their 183 stable charges (4%).", "notes": ["With one k-point, atoms that should be alike beside a deep defect in silicon can differ in their places and shifts, and the most shifted of them is the one given. ", "In our tests on a few gas molecules, the frozen core of this PAW file for Al put two Al 2p shifts a mean 0.15 eV (12%) off all-electron ΔSCF's in PySCF.", "In our tests on a few gas molecules, the frozen core of this PAW file for Si made Si 2p shifts about 10% larger than all-electron ΔSCF's in PySCF with bonds to F or Cl, and about 20% with bonds to O."], "lines": [{"line": "Al 2p", "atom": "Al1", "which": "the defect's own Al", "neighbours_in_r²SCAN": "1 F at 1.79 Å and 3 Si at 2.39 Å", "against": "the line of Al_Si(-1) in the same crystal", "shift_eV": {"r²SCAN": 1.32, "HSE06": 1.31, "PBEsol": 1.2}, "agreement_between_methods": "The three methods agree on the sign. They span 0.12 eV, or 9% of their mean size.", "parts_in_r²SCAN_eV": {"initial_state": 1.08, "screening": 0.24}, "alignment_and_images_included_in_r²SCAN_eV": 0.23, "reference_sites_in_r²SCAN": [{"neighbours": "4 Si at 2.41 to 2.42 Å"}]}, {"line": "F 1s", "atom": "F2", "which": "the defect's own F", "neighbours_in_r²SCAN": "1 Si at 1.69 Å and 1 Al at 1.79 Å", "against": "the line of F_i(+1) in the same crystal", "shift_eV": {"r²SCAN": -0.65, "HSE06": -0.69, "PBEsol": -0.59}, "agreement_between_methods": "The three methods agree on the sign. They span 0.10 eV, or 16% of their mean size.", "parts_in_r²SCAN_eV": {"initial_state": -0.89, "screening": 0.24}, "alignment_and_images_included_in_r²SCAN_eV": -0.22, "reference_sites_in_r²SCAN": [{"neighbours": "2 Si at 1.75 Å"}]}, {"line": "Si 2p", "atom": "Si3", "which": "the Si whose bonds the defect changes most, or one of several such, which is on or near a site of its own, 1.7 Å from the nearest part of the defect", "neighbours_in_r²SCAN": "1 F at 1.69 Å and 3 Si at 2.33 Å", "against": "the line of Si in the perfect crystal", "shift_eV": {"r²SCAN": 1.3, "HSE06": 1.33, "PBEsol": 1.15}, "agreement_between_methods": "The three methods agree on the sign. They span 0.18 eV, or 14% of their mean size.", "parts_in_r²SCAN_eV": {"initial_state": 1.08, "screening": 0.22}, "alignment_and_images_included_in_r²SCAN_eV": 0.01, "reference_sites_in_r²SCAN": [{"neighbours": "4 Si at 2.36 Å"}]}], "structure_in_r²SCAN": {"shape": "One Al lies 0.57 Å from a 4-fold site of Si, with 1 F at 1.79 Å and 3 Si at 2.39 Å. One F lies between the sites, with 1 Si at 1.69 Å and 1 Al at 1.79 Å. Those two atoms are 1.79 Å apart.", "largest_force_eV_per_Å": 0.02, "triplet_above_the_closed_shell_at_this_structure_and_k_point_eV": 1.07, "nearest_and_most_shifted_atoms": {"columns": "atom, x, y and z (Å from the defect's middle), and initial-state shift (eV; Al 2p, F 1s and Si 2p) from its own site in the perfect crystal, or for one of the defect's own atoms from its reference", "rows": ["Al1 -0.527 0.496 0.522 +1.08", "F2 0.528 -0.495 -0.522 -0.89", "Si3 1.479 -1.506 -1.484 +1.08", "Si4 -1.687 1.650 -1.215 -0.61", "Si5 -1.680 -1.249 1.674 -0.61", "Si6 1.209 1.652 1.683 -0.61", "Si7 2.631 0.157 -2.637 +0.03", "Si8 2.619 -2.655 0.190 +0.04", "Si9 -0.197 -2.653 -2.623 +0.04", "Si10 -2.987 0.167 2.982 -0.09", "Si11 -2.992 2.959 0.198 -0.09", "Si12 -0.204 2.960 2.988 -0.09", "Si13 2.527 2.903 0.205 -0.01", "Si14 -0.210 2.903 -2.532 -0.01", "Si15 2.528 0.178 2.934 -0.01", "Si16 -2.940 0.178 -2.534 -0.01", "Si17 3.883 1.518 -1.159 +0.10", "Si18 1.153 1.518 -3.888 +0.10", "Si19 3.882 -1.185 1.548 +0.10", "Si20 -1.554 -1.185 -3.888 +0.10"]}, "references": {"Al_Si(-1)": "One Al lies on a 4-fold site of Si, with 4 Si at 2.41 to 2.42 Å.", "F_i(+1)": "One F lies between the sites, with 2 Si at 1.75 Å. Of the host's other atoms, these have drawn apart: Si–Si from 2.36 to 3.50 Å."}, "primitive_cell_Å": ["0.0000 2.7221 -2.7221", "-2.7221 -2.7221 0.0000", "0.0000 2.7221 2.7221"], "supercell_matrix": [[-3, -6, -3], [-3, 0, 3], [-3, 0, -3]], "nearest_image_Å": 16.3}, "run_times": ["r²SCAN relaxation in VASP, with core levels and a triplet's single point, 3 runs (216 to 217 atoms): 1,135 to 3,955 s each on 16 vCPUs (AMD EPYC).", "r²SCAN relaxation of the perfect cell in VASP, with core levels and Bader charges (216 atoms): 645 s on 16 vCPUs (AMD EPYC).", "r²SCAN single point in VASP, and its Bader charges in critic2 (216 atoms): 600 s on 16 vCPUs (AMD EPYC).", "r²SCAN single points without a core hole and with each, in VASP, from a semilocal warm-up, 4 runs (216 to 217 atoms): 562 to 1,935 s each on 16 vCPUs (AMD EPYC, Intel Xeon).", "HSE06 single point without a core hole, in VASP, from a semilocal warm-up, 4 runs (216 to 217 atoms): 1,255 to 1,836 s each on 16 vCPUs (AMD EPYC).", "HSE06 single point with a core hole, in VASP, from a semilocal warm-up, 6 runs (216 to 217 atoms): 1,232 to 1,684 s each on 16 vCPUs (AMD EPYC).", "PBEsol single points without a core hole and with each, in VASP, from a semilocal warm-up, 4 runs (216 to 217 atoms): 401 to 730 s each on 16 vCPUs (AMD EPYC, Intel Xeon).", "PBEsol single point without a core hole, in VASP, from a semilocal warm-up (216 atoms): 205 s on 16 vCPUs (AMD EPYC)."]}